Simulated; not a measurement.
{"material": "amorphous Si₁₂Ge₈Te₈₀", "nominal_atomic_percent": {"Ge": 8.0, "Si": 12.0, "Te": 80.0}, "how_its_cells_were_made": "A learned potential (a NEP) cooled 6 melts of about 100 atoms (starting temperature 1200 K) at 0.7 K/ps, under 0.3 GPa, and another, PET-MAD, annealed them. VASP, in r²SCAN+rVV10 without spin, then relaxed each glass's atoms and volume at 0 K. The melts were cooled under a load, which was chosen to bring six trial glasses near their measured densities. So fast a quench leaves more disorder than a real glass has, and the composition may really crystallise or unmix.", "cell": "Number 5 of 6. One cell's values scatter about the glass's.", "atoms_in_the_cell": {"Ge": 8, "Si": 12, "Te": 80}, "structure": {"method": "A learned potential's quench, last relaxed in r²SCAN+rVV10 by our DFT code.", "cubic_cell_side_angstrom": 15.262, "positions_angstrom": {"Ge": [[4.25, 9.74, 6.25], [0.29, 10.47, 6.6], [9.81, 5.74, 9.55], [9.25, 1.51, 13.54], [6.93, 12.79, 5.82], [2.67, 0.63, 2.11], [13.95, 14.77, 4.59], [6.99, 5.39, 4.25]], "Si": [[6.58, 11.32, 11.78], [12.4, 14.52, 12.66], [4.54, 5.76, 7.01], [11.54, 8.22, 0.56], [0.57, 13.28, 4.12], [3.39, 7.63, 3.28], [10.25, 6.63, 2.91], [3.47, 9.19, 12.94], [1.2, 2.41, 13.77], [3.16, 3.23, 9.98], [15.22, 11.66, 12.35], [14.99, 0.82, 12.88]], "Te": [[0.84, 15.17, 10.83], [5.92, 10.25, 0.19], [13.84, 7.07, 5.49], [11.63, 13.48, 4.83], [4.6, 4.59, 13.0], [0.47, 9.85, 10.59], [1.5, 7.82, 12.2], [8.0, 5.63, 11.35], [12.06, 0.81, 7.98], [11.86, 7.39, 12.39], [6.37, 13.44, 0.18], [14.09, 5.36, 3.36], [13.13, 9.95, 7.5], [3.96, 5.62, 9.45], [11.26, 0.37, 1.4], [9.9, 14.23, 13.02], [0.26, 4.03, 0.13], [1.6, 13.55, 1.83], [12.04, 4.86, 10.71], [8.65, 7.31, 4.75], [4.99, 0.88, 7.44], [5.88, 13.32, 3.36], [4.85, 1.85, 11.33], [9.46, 4.1, 7.51], [1.25, 1.92, 3.93], [8.53, 11.5, 10.13], [7.89, 14.89, 7.1], [7.86, 10.01, 13.48], [12.16, 3.55, 7.65], [8.88, 14.23, 9.73], [9.3, 2.78, 11.31], [12.81, 1.63, 11.87], [15.12, 5.79, 7.67], [5.04, 7.66, 14.19], [3.28, 1.33, 14.85], [11.89, 10.43, 14.58], [2.62, 5.86, 15.02], [12.01, 11.95, 1.65], [13.79, 6.94, 9.85], [15.2, 10.47, 14.6], [7.63, 8.35, 10.11], [8.95, 11.22, 5.34], [5.92, 7.87, 6.97], [5.25, 6.12, 2.37], [6.85, 4.15, 14.52], [6.9, 1.36, 14.74], [5.25, 11.78, 7.57], [1.47, 7.7, 1.72], [10.81, 2.7, 0.03], [2.0, 13.21, 12.4], [11.47, 4.42, 3.31], [13.03, 12.45, 11.29], [5.97, 13.61, 12.64], [8.74, 1.88, 4.75], [13.9, 1.43, 2.78], [9.28, 7.03, 0.59], [4.56, 14.73, 9.74], [13.19, 6.64, 14.74], [2.72, 10.96, 14.63], [2.46, 2.28, 7.77], [2.52, 6.07, 5.27], [8.91, 14.95, 2.87], [2.48, 13.59, 5.72], [10.25, 8.24, 9.13], [11.81, 8.65, 3.04], [14.57, 0.59, 6.91], [1.2, 12.52, 7.91], [14.02, 14.48, 14.6], [4.58, 10.04, 10.8], [2.08, 8.59, 7.26], [9.19, 12.45, 1.07], [4.97, 0.74, 3.43], [8.2, 3.69, 2.68], [15.18, 10.84, 4.05], [7.96, 10.57, 2.82], [4.07, 10.01, 3.65], [12.23, 12.52, 7.38], [6.06, 3.92, 6.22], [3.17, 4.08, 3.21], [1.32, 3.88, 11.63]]}}, "density": {"method": "The volume that VASP's r²SCAN+rVV10 gave after the learned potential's quench.", "known_error": "It was about 4% under the measured density in 32 chalcogenide glasses and films.", "g_per_cm3": 5.2}, "thermal_conductivity": {"method": "Calculated by the harmonic theory of Allen and Feldman, in r²SCAN+rVV10 without spin, by our plane-wave PAW DFT code. That relaxed the cell's atoms again at its volume, to 0.003 eV/Å, and found its force constants by perturbation theory, at 300 eV and Γ. They were interpolated to 4×4×4 wavevectors. The long-ranged forces of the Born charges are left out in this cell, where the filled and empty levels at that k-point, which may be a defect's, lie within 0.5 eV, and the levels there are smeared by 0.05 eV. A mode's diffusivity sums its couplings to the others by the heat flux, and we gave that sum's delta function a Gaussian's standard deviation of 0.28 meV, which is four spacings of the lower half of the modes. The modes have Bose–Einstein statistics, and the structure is frozen at every temperature. Anharmonicity, the long free paths of sound waves, any electrons' heat and a film's interfaces are left out.", "known_error": "It usually reads low, and it failed its check on changes. For about 35 chalcogenide glasses and films at room temperature, it gave a median of about 0.75 of the measured value, and 0.6 to 1.15 for eight in ten. Most bulk selenides read about 0.7, as did Ge₂Sb₂Te₅, the best-measured film, while one laboratory's films and two Te-rich glasses mostly read high. It followed the changes among bulk Ge–Ga–Se glasses, but among like tellurides it did worse than assuming none. Other temperatures are unchecked, and many such glasses soften or crystallise below 600 K.", "cautions": ["Some of these results are doubtful; see the notes after them."], "at_300_k_w_per_m_k": 0.123, "along_x_y_and_z_at_300_k_w_per_m_k": [0.121, 0.133, 0.115], "by_temperature_w_per_m_k": {"100 K": 0.117, "150 K": 0.12, "200 K": 0.122, "250 K": 0.123, "300 K": 0.123, "400 K": 0.123, "500 K": 0.124, "600 K": 0.124}, "notes_on_the_results": {"cautions": ["In this cell, some interpolated modes away from Γ are imaginary, and are left out."]}}, "run_times": ["r²SCAN+rVV10 relaxation, perturbation theory and Allen–Feldman sums in our DFT code (100 atoms): 3,069 s on 16 vCPUs (AMD EPYC)."]}